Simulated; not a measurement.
{"formula": "BaGe3", "space_group": "P6_3/mmc", "property": "Raman spectrum", "method": {"name": "harmonic modes at Γ, from force constants by perturbation theory in r²SCAN", "program": "The DFT code, with our own scripts for the modes and their symmetries", "known_error": "In our tests on 8 metals, half of 23 measured Raman lines were met within 2.1%, but three were 13 to 15% off."}, "notes": ["Only a few kinds of bond are examined in naming a mode's motion, so it may also stretch others.", "The lines' areas aren't calculated.", "The k-points can move a metal's low modes far: in our tests a denser mesh raised one by half in one metal, and made a large imaginary one real in another."], "caution": "Some of these results are doubtful; see the notes after them.", "structure": {"cell": {"a": 6.849, "c": 5.131}, "sites": [["Ba", "2c", "1/3", "2/3", 0.25], ["Ge", "6h", 0.8746, 0.7492, 0.25]], "relaxed_in": "r²SCAN", "starting_structure": "a calculated one from the Materials Project"}, "values": {"lines_allowed_by_symmetry": 5, "strongest_line_cm-1": null, "strongest_line_percent_of_area": null, "strongest_line_efficiency_1e-9_per_cm_per_sr": null, "total_efficiency_1e-9_per_cm_per_sr": null, "lines": [{"frequency_cm-1": 85, "symmetry": "E2g", "kinetic_energy_and_motion": "Ba 86%"}, {"frequency_cm-1": 87, "symmetry": "E1g", "kinetic_energy_and_motion": "Ge 100%"}, {"frequency_cm-1": 108, "symmetry": "E2g", "kinetic_energy_and_motion": "Ge 94%"}, {"frequency_cm-1": 168, "symmetry": "E2g", "kinetic_energy_and_motion": "Ge 92%"}, {"frequency_cm-1": 241, "symmetry": "A1g", "kinetic_energy_and_motion": "Ge 100%; stretches Ge–Ge"}], "optical_modes_by_where_symmetry_allows_them": {"Raman": "A1g + E1g + 3E2g", "infrared": "A2u + 2E1u", "neither Raman nor infrared": "A2g + 2B1g + B1u + B2u + E2u"}}, "ground_state": {"method": "r²SCAN", "program": "dft", "energy_above_hull_meV_per_atom": 83, "magnetic_order": "none"}, "notes_on_the_results": {"notes": ["In frozen waves, with the same functional and other k-points, the mode nearest to the one at 168 cm⁻¹ lies at 180, so that frequency is doubtful.", "In r²SCAN the crystal has no gap, so any laser would be in resonance.", "A separate calculation of its harmonic spectrum, by frozen waves, found no imaginary mode at its own wavevectors.", "The remaining notes are on the crystal's structure and ground state.", "Learned potentials relaxed some other structures of this formula and put them higher, and DFT didn't calculate them, so one may still be lower."]}, "run_times": {"this_property": ["r²SCAN DFPT Γ-point phonons with their ground state (8 atoms, 640 k-points): 6.5 min on 16 vCPUs (AMD EPYC)."]}}